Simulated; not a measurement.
{"formula": "LaZr2Zn", "space_group": "P4mm", "property": "Bader charges", "method": {"name": "r²SCAN, with Bader's analysis of an all-electron density by linearised augmented plane waves (LAPW), on the structure that was relaxed by PAW", "program": "The DFT code, after a first analysis in the DFT code", "known_error": "LAPW is used since a first analysis by PAW showed a very flat density between the atoms. There a small change of the density can create, remove or multiply the electrons outside the atoms, and the DFT code warns that even a small error or strain can change an atom's charge by over 1 e. We give no figure for LAPW's own error, and these values are for one functional, one volume and one k-mesh, and for its default basis. A larger basis can still change or remove a faint maximum."}, "notes": ["Sites are numbered by element in the order of the structure's list, and are given only where an element's atoms differ by 0.05 e or more.", "A Bader charge is not an oxidation state: in a salt it's usually smaller, and in an alloy it also counts how the atoms share the space.", "Our own script averages the atoms' charges, and gives any maximum of the density on a bond between two like atoms of a non-metal or metalloid to those atoms.", "Electrons between the atoms, as in an electride, count as an atom's unless the density has a maximum there."], "values": {"mean_charges_e": {"La": 0.64, "Zr": 0.3, "Zn": -1.06}, "charges_of_unlike_sites_e": {"Zr1": 0.62, "Zr2": -0.02}, "mean_basin_volumes_Å3": {"La": 26.9, "Zr": 23.3, "Zn": 22.8}, "electrons_outside_the_atoms_per_formula_unit": 0.18}, "structure": {"cell": {"a": 3.313, "c": 8.868}, "sites": [["La", "1a", 0, 0, 0], ["Zr", "1a", 0, 0, 0.4461], ["Zr", "1b", 0.5, 0.5, 0.6807], ["Zn", "1b", 0.5, 0.5, 0.2522]], "relaxed_in": "r²SCAN", "starting_structure": "a calculated one from the Alexandria database"}, "ground_state": {"method": "r²SCAN", "program": "dft", "energy_above_hull_meV_per_atom": 108, "magnetic_order": "none"}, "notes_on_the_results": {"notes": ["The density has maxima away from the nuclei, whose 0.18 electrons per formula unit belong to no atom.", "Those maxima are faint: on the way to a nearby nucleus the density falls by at most 0.2%. The charges of a formula unit's atoms add up to the electrons outside the atoms, and so depend on them too.", "No other run in this record confirms LAPW's figures."]}, "run_times": {"this_property": ["r²SCAN single point with Bader charges (4 atoms, 2,250 k-points): 49 s on 4 vCPUs (Intel Xeon).", "r²SCAN all-electron LAPW single point with Bader charges (4 atoms, 2,250 k-points): 3.5 min on 4 vCPUs (Intel Xeon).", "Together these used 17 vCPU-minutes."]}}